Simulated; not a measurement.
{"formula": "LaMg2Sn2", "space_group": "I4/mmm", "property": "Mössbauer parameters", "of": {"nucleus": "119Sn"}, "method": {"name": "r²SCAN", "program": "dft", "known_error": "In our tests its isomer shifts missed 27 measured ones by 0.12 mm/s on average, and its splittings were typically a quarter off, and too large for tin(II)."}, "notes": ["The parameters are for atoms at rest. Velocities are for the γ ray of 23.87 keV. The splitting has the sign of eQVzz, for the excited level's tabulated quadrupole moment Q of −132 mb (Stone, IAEA, INDC(NDS)-0833, 2021).", "The isomer shift is against CaSnO₃ or SnO₂, from the density at the nucleus by a straight line that is fitted to the measured shifts of 27 sites. How well it ranks similar crystals hasn't been tested.", "Spin–orbit coupling is left out, which can move the gradients at and beside Sn. In our tests it moved some heavy elements' by next to nothing, and Bi's in Bi₂Se₃ by over half."], "caution": "The crystal's structure or ground state is in some doubt; see the notes after the results.", "values": {"sites": {"Sn": {"isomer_shift_mm_per_s": 1.94, "quadrupole_splitting_mm_per_s": -1.32, "Vzz_1e21_V_per_m2": 15.9, "asymmetry": 0, "Vzz_axis": "along c (towards a neighbouring Sn)"}}}, "structure": {"cell": {"a": 4.579, "c": 12.764}, "sites": [["La", "2a", 0, 0, 0], ["Mg", "4d", 0, 0.5, 0.25], ["Sn", "4e", 0, 0, 0.3879]], "relaxed_in": "r²SCAN", "starting_structure": "a calculated one from the Alexandria database"}, "ground_state": {"method": "r²SCAN", "program": "dft", "energy_above_hull_meV_per_atom": 35, "magnetic_order": "none"}, "notes_on_the_results": {"notes": ["By Löwdin's projections, Sn's valence shell holds 1.54 s and 3.67 p electrons, of which the p orbital along the axis of Vzz holds 1.07 electrons, and the two across it 1.30 each on average. These counts move charge from anions to cations, so they compare only between sites with like neighbours, and to about 0.03 electron. In our tests such counts followed large changes of a gradient, but not always those of about 10%. In a few test crystals an s electron was worth about +3.6 mm/s of shift, and a p electron −0.4.", "The remaining notes are on the crystal's structure and ground state.", "Learned potentials relaxed some other structures of this formula and put them higher, and DFT didn't calculate them, so one may still be lower."]}, "run_times": {"this_property": ["r²SCAN single point with electric field gradients, 2 runs (5 atoms): 18 s (1,600 k-points) and 24 s (3,087 k-points) on 4 vCPUs (AMD EPYC).", "r²SCAN single point (5 atoms, 800 k-points): 12 s on 4 vCPUs (AMD EPYC).", "Together these used 3.6 vCPU-minutes."]}}